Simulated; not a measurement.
{"formula": "Mn2ZrS4", "space_group": "P4_122", "property": "orbital make-up of the electronic states", "method": {"name": "r²SCAN, with Löwdin's projections of the states", "program": "our DFT code", "known_error": "In our tests on 61 crystals, our DFT code and VASP agreed within 0.05 eV on a centre and 1 point on a share nine times in ten, but another choice of orbitals often changes a share by 10 to 60% of itself, and typically moves a centre by 0.1 eV, or by 0.3 for an early metal's d and 0.7 for a metal's p."}, "notes": ["Our DFT code projects the states on free atoms' orbitals, made orthogonal by Löwdin's method, and our own script averages over energy, so counts and shares are approximate.", "A shell's centre is the mean energy of the middle 80% of its filled states, over all its element's atoms, and its marks are the means around their 10% and 90% points. Its count includes its share of the bonds, so a formally empty shell has one too.", "Energies are from the valence-band top, and states are counted down to −12 eV, or −17 for Zr 4d and S 3p. A shell may have gaps between its marks, so its centre is a mean and needn't be a level. Weight in a distant band can pull a mark far out, and the centre too.", "The shares of the highest filled and the lowest empty state are means over any states that are degenerate with them. Those within 0.3 eV can differ, since a flatter band nearby can outweigh that state.", "The rest of the states lies in shells that aren't named, such as most elements' outer s, or in no orbital, as between the atoms. Most metals' empty p shells aren't projected on, so their neighbours' counts and shares take in part of that weight.", "The remaining notes are on the crystal's structure and ground state.", "r²SCAN can choose the wrong magnetic order, or give one to a crystal that really has none."], "caution": "The crystal's structure or ground state is in some doubt; see the notes after the results.", "values": {"filled_shells": {"Mn 3d": {"electrons_per_atom": 5.3, "centre_eV": -2.91, "lower_mark_eV": -4.5, "upper_mark_eV": -1.1}, "Zr 4d": {"electrons_per_atom": 2.5, "centre_eV": null, "lower_mark_eV": null, "upper_mark_eV": -1.8}, "S 3p": {"electrons_per_atom": 4.9, "centre_eV": -3.31, "lower_mark_eV": -5.0, "upper_mark_eV": -1.3}}, "shares_within_0.3_eV_of_the_valence_band_top_percent": {"S 3p": 57, "Mn 3d": 36, "Zr 4d": 3, "the rest": 3}, "shares_within_0.3_eV_of_the_conduction_band_bottom_percent": {"Zr 4d": 59, "Mn 3d": 11, "S 3p": 8, "the rest": 21}, "shares_of_the_highest_filled_state_percent": {"S 3p": 61, "Mn 3d": 36, "Zr 4d": 1, "the rest": 3}, "shares_of_the_lowest_empty_state_percent": {"Zr 4d": 59, "Mn 3d": 12, "S 3p": 4, "the rest": 24}}, "structure": {"cell": {"a": 7.469, "c": 10.508}, "sites": [["Mn", "4a", 0, 0.2458, 0], ["Mn", "4c", 0.2497, 0.2497, 0.375], ["Zr", "4b", 0.5, 0.2336, 0], ["S", "8d", 0.0104, 0.2484, 0.7558], ["S", "8d", 0.2534, 0.4857, 0.9942]], "relaxed_in": "r²SCAN", "starting_structure": "a calculated one from the Alexandria database"}, "ground_state": {"method": "r²SCAN", "program": "our DFT code", "energy_above_hull_meV_per_atom": 21, "magnetic_order": "ferrimagnetic"}, "notes_on_the_results": {"notes": ["Part of Zr 4d lies far down, among the s bands, which pull its lower mark down to −11.0 eV, and can pull its centre too, which comes out at −4.25 eV, so neither is given as a value.", "The remaining notes are on the crystal's structure and ground state.", "Without a U, the gap in r²SCAN of a compound with moments on an open d shell can be several times too narrow."]}, "run_times": {"this_property": ["Our DFT code, r²SCAN single point with density of states (28 atoms, 48 k-points, 384-point k-mesh for the density of states, spin-polarised): 5.0 min on 16 vCPUs (Intel Xeon)."]}}